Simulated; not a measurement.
{"film": "amorphous In–Zn oxide (In:Zn = 1:5)", "defect": "a proton", "series": "Protons in whole cells of amorphous In–Ga–Zn oxides, from film to film", "method": "Plane-wave PAW DFT in our DFT code, at the one k-point (¼, ¼, ¼) and at the film's own fixed lattice. r²SCAN found the structures, with the middle of a smooth cutoff at 330 eV in the searches and then at 540 eV. HSE06, DD-PBE0 and HISS are single points at those structures, at 510 eV. DD-PBE0 has 1/ε∞ = 0.253 of exact exchange, by the film's calculated ε∞, and HISS is a double range-separated hybrid. An even number of electrons was relaxed without spin, and then tested for a lower magnetic state in r²SCAN, but not in the hybrids. \"HSE06, relaxed\" has each structure converged again in HSE06. The search alone was at the k-point (½, ½, ½). A site is named by the metals about its O in the perfect film. The proton was relaxed from three starts on every O, and from more on the lower ones, with no anneal of the film. The hydride was relaxed in holes throughout the cell, and again about the lowest. A minimum or a hop wasn't kept if its atoms that move over 0.5 Å are 20 or more, and form a chain across the cell, and so join their own images. A glass can relax for good when it's disturbed. So at low or limiting minima the defect was undone and the film relaxed, and any gain of over 0.05 eV was added back there, and at each minimum that is nearer to that film than to the first. That test can miss a gain, so a low site may still owe some of its depth to one. It can also find a gain that a form hadn't taken, which puts that form too high. At −1, H was also searched throughout the cell as a hydroxyl beside two electrons that metals trap, mostly by drawing two metals together as the O between them made way. That search was at (¼, ¼, ¼), and passed over any form whose undoing left the glass itself lower. Each such form has its own correction for images. It had no hops, so how fast it arises is unknown. Hops between those minima were then tried in rounds, the likeliest to carry the flow first, by nudged elastic bands or from guessed saddles, and each saddle was converged and relaxed down both sides. It gets the lesser of their gains, and lies no lower than either. A converged elastic band also joins its own ends, at its top, and a low one that failed to was run longer, with twice the images. A band can step over a narrow saddle or a gain, or pass through a minimum or a hop that spans the cell, and so may join its ends too low. The search paired only minima whose O lie within 3.5 Å in the perfect film, and tried at most two hops between two O. But the film can shift two O together, so a last stage also allowed pairs whose O lie further apart, and any hop that was guessed to be low. It tried those that were likely to lower the way across, in up to six rounds. The long-range barrier is the top of the lowest way that was found from a site to its own periodic image, over the cell's lowest site, without the zero-point energy. The diffusivity D is that of one defect in equilibrium on the whole periodic network, as the mean of three axes. The search aims at the lowest way in any direction, so D is often that of one channel, which repeats from cell to cell. Rates are from harmonic transition-state theory with quantum modes and no thermal expansion, times Skodje and Truhlar's tunnelling factor for a parabolic barrier. A prefactor is one saddle's rate divided by exp(−barrier/kT), so it includes the zero-point energy, which the barrier leaves out. Every method's rate has r²SCAN's prefactor, in which any other mode within 15 cm⁻¹ of zero counts as 15. The modes are the whole cell's, at the search's settings. A site's share of the time includes its vibrations' free energy, and a rate from the lowest site counts only for that site's share. Only the sites and saddles that matter most were converged at 540 eV, and have their own hybrids and modes. The rest keep the search's energies, moved as those moved on average, though a hybrid can reorder them by a few tenths of an eV. A linear fit of ours, of the hybrids' energies to interatomic distances, then picked any further minima of charge +1 that a hybrid might put under the lowest, and up to three of those were converged too. One was passed over if it lay in another relaxed film, or if its own or a neighbour's undoing showed a gain in r²SCAN, or by that fit one of over half its depth in a hybrid. No value is the fit's. It also picked saddles to converge, where their assumed heights made a hybrid's way across seem too low or too high. A step's free energy is never taken as lower than that of either end. Where unconverged minima more than halved D in that way, the weightiest were converged too. A missed hop would make D too low, and a missed deeper site too high. A real film also has rarer and deeper sites than one cell, and other defects that trap, so fewer defects should move more slowly there. A formation energy has the Fermi level at the same method's conduction edge, with the atoms at rest, counts O from ½O₂ and H from ½H₂, and has Kumagai and Oba's correction for a charge's images, as the mean over the cell's converged structures at that charge. The level is the Fermi level at which the lowest forms that were found at the two charges tie, wherever they lie in the cell. It's counted from that edge, so one in the gap is negative. D at the edge is for the Fermi level at the conduction edge, if the proton freely becomes the cell's lowest hydride or, where that was searched, its lowest hydroxyl beside two trapped electrons, which are assumed not to move. It counts H's own three modes in each. A hydride can in fact hop, which may raise it by several decades where the (+1/−1) level is in the gap, while a lower form at −1 would lower it. In, Ga and Zn count as bonded to O within 2.65, 2.35 and 2.5 Å, and to H within 2.45, 2.2 and 2.25. A bond to O is broken or made if it passes that by 0.15 Å on both sides.", "film's_making": "The film is modelled by 6 cubic, periodic and stoichiometric cells of 150 atoms, with no surface and no hydrogen of their own. A learned potential cooled each from a melt, at 30 K/ps from 1,900 to 700 K, at no pressure. Most compositions were cooled more slowly, but those like this one then tend to crystallise. 2 more of this film's cells were dropped for beginning to crystallise. r²SCAN relaxed the cells to zero pressure, though a cube keeps a shear stress of about 1 GPa, and aged them: it put a vacancy (neutral, and +2) or a proton at each O, or a hydride beside each metal atom, relaxed, undid that and relaxed again, and kept any form that was over 0.04 eV lower with no O–O or metal–metal bond. A wider search can still find lower ones. A sputtered or ALD film isn't made so, and its structure may differ.", "known_errors": "In six cells of different compositions, r²SCAN's search went on with more starts at every O and about 70% more hops, but within its limits on which minima it pairs. That moved the barrier by at most 0.04 eV (3%), and D at 300 °C by at most 0.4 of a decade. An anneal by a learned potential, of 32 ps at up to 900 K, then led to a deeper site in two, by 0.12 and 0.18 eV (9 and 15% of the barrier, and about a decade in D), or in all six, by up to 0.5, if changes that span the cell count. In 14 cells the lowest site and the two weightiest saddles were converged again in a cell eight times as large, in r²SCAN at the lower cutoff and with no new search. The heights of 27 saddles moved by 0.12 eV (root mean square; 9% of the mean barrier), and by up to 0.3, while 1 didn't converge. None of those cells was of lowered density. Some of a site's depth in a hybrid may be a gain of the film's that r²SCAN lacks. The remaining tests were of single hops in such films. At the full cutoff and with opposite finite differences, 12 hops' r²SCAN prefactors moved by 0.08 of a decade (root mean square; 20%), but the harmonic approximation itself wasn't tested. At the same structures, 31 r²SCAN barriers differed in VASP by 0.05 eV (root mean square; 6%). Against the RPA at the same structures, 36 barriers of defects with H were on average 12% lower in r²SCAN, and 7 to 8% in HSE06 and DD-PBE0, while HISS's scattered by 12%. For 24 of bare vacancies, the root mean square difference was 5% in HSE06 and DD-PBE0, 10% in r²SCAN and 14% in HISS.", "lab_check": "For H⁺ in crystalline In₂O₃, HSE06's diffusivity at 450 °C was 6 times the measured one, within our bar of 30 times, but its activation energy was 44% (0.21 eV) too high, which misses our bar of 25%. In amorphous InGaZnO₄, HSE06's diffusivity (a geometric mean of eight cells) was off from four measured ones by a factor of 12 (from the logarithms' root mean square), within the bar of 30, being about 12 times too low at 100 °C and 19 times too high at 400. Its activation energy was 54% (0.44 eV) over the slope through those four, which misses the bar of 25%, and the other methods' were 46 to 68% over. The search was widened after the first comparison, in which HSE06 had a factor of 14 and 61%. The four are from one study, by way of a later paper's figure, of films rich in H whose ratio we took to be 1:1:1, and don't lie on one line: deuterium's slope up to 200 °C is 0.89 eV, and H's from 300 °C is 1.29. In crystalline ZnO, where we set no bar as measured slopes disagree, HSE06's diffusivity at 300 °C was about 85 times two measured ones, which traps may lower. Models of films' anneals and transistors' drift that were built on like calculations have missed their tests against measurements.", "cell": {"name": "cell 6", "atoms": "In12 Zn60 O78", "side_Å": 12.22, "film's_density_g/cm³": 5.92, "defects_per_cm³": "5e+20"}, "search": "360 relaxations and 362 tried hops (2 of them in the last stage) gave 358 minima and 302 saddles that were kept. Of those, 7 sites and 14 tops were converged at 540 eV and kept, which in r²SCAN at 300 °C have 95% of the defect's time and 87% of the resistance. The main ones are given.", "lowest_sites": [{"site": "O 138 (InZn3)", "hydrogen": [{"nearest_O_Å": 0.989, "next_O_Å": 1.72, "between_those_O_Å": 2.7, "nearest_O's_metals": "Zn at 2.04 Å (4 O), Zn at 2.06 Å (4 O), In at 2.48 Å (6 O)", "Bader_charge_e": 0.59}], "film's_change": {"furthest_move": "Zn by 0.80 Å", "move_over_0.5_Å": "1 Zn", "bonds_broken": "1 Zn–O"}, "over_the_lowest_eV": {"r²SCAN": 0.0, "HSE06": 0.0, "DD-PBE0": 0.0, "HISS": 0.0, "HSE06, relaxed": 0.0}, "share_of_the_defect's_time_in_r²SCAN": {"100 °C": "72%", "400 °C": "43%"}}, {"site": "O 131 (Zn3)", "hydrogen": [{"nearest_O_Å": 0.974, "next_O_Å": 2.28, "between_those_O_Å": 3.26, "nearest_O's_metals": "Zn at 2.04 Å (4 O), Zn at 2.13 Å (4 O), Zn at 2.17 Å (5 O)", "Bader_charge_e": 0.57}], "film's_change": {"furthest_move": "O by 1.44 Å", "move_over_0.5_Å": "4 O and 1 Zn", "bonds_broken": "1 In–O and 3 Zn–O", "bonds_made": "1 In–O and 2 Zn–O"}, "over_the_lowest_eV": {"r²SCAN": 0.07, "HSE06": 0.1, "DD-PBE0": 0.1, "HISS": 0.08, "HSE06, relaxed": 0.12}, "share_of_the_defect's_time_in_r²SCAN": {"100 °C": "0%", "400 °C": "1%"}}, {"site": "O 138 (InZn3)", "hydrogen": [{"nearest_O_Å": 1.0, "next_O_Å": 1.64, "between_those_O_Å": 2.63, "nearest_O's_metals": "Zn at 1.96 Å (4 O), Zn at 2.17 Å (5 O), In at 2.42 Å (6 O)", "Bader_charge_e": 0.61}], "film's_change": {"furthest_move": "Zn by 1.06 Å", "move_over_0.5_Å": "2 Zn and 2 O", "bonds_broken": "1 In–O and 2 Zn–O", "bonds_made": "1 In–O and 2 Zn–O"}, "over_the_lowest_eV": {"r²SCAN": 0.08, "HSE06": 0.12, "DD-PBE0": 0.12, "HISS": 0.24, "HSE06, relaxed": 0.0}, "share_of_the_defect's_time_in_r²SCAN": {"100 °C": "23%", "400 °C": "30%"}, "notes": ["Converging it again in HSE06 moved an atom by 0.7 Å, to the same structure as another site, so the two count once in relaxed HSE06."]}], "lowest_way_across_in_r²SCAN": {"steps": 14, "sites": "O 83 (Zn4), O 121 (InZn2), O 114 (Zn4), O 72 (In2Zn), O 92 (Zn4), O 83 (Zn4)"}, "limiting_steps": [{"step": "the proton moves to another O", "top": "a saddle", "sites": ["InZn3", "In2Zn"], "H_moves_Å": 3.07, "film's_change": {"furthest_move": "In by 0.69 Å", "move_over_0.5_Å": "1 In", "bonds_made": "1 In–O and 2 Zn–O"}, "hydrogen": [{"nearest_O_Å": 1.223, "next_O_Å": 1.25, "between_those_O_Å": 2.47, "nearest_O's_metals": "Zn at 2.01 Å (4 O), In at 2.10 Å (5 O)", "Bader_charge_e": 0.58}], "atoms_within_3.5_Å_of_the_moving_H_xyz": "H 0.00 0.00 0.00; O -0.92 -0.61 -0.53; O 1.00 0.55 0.50; Zn -0.33 2.05 0.38; In 0.30 -2.24 -0.03; Zn 2.63 -0.09 -0.67; Zn -2.74 -0.08 0.15; O 0.21 -2.15 2.12; O -2.39 1.85 0.15; O 2.07 -1.92 -1.11; O 1.98 0.88 -2.26; In 0.13 0.62 -3.13; Zn 2.66 1.10 1.65; O -0.51 2.41 2.29; O -2.69 -0.52 2.13; O 0.77 3.34 -0.64", "imaginary_wavenumber_cm⁻¹": 1074, "over_the_lowest_site_eV": {"r²SCAN": 1.02, "HSE06": 1.0, "DD-PBE0": 1.01, "HISS": 0.98, "HSE06, relaxed": 1.02}, "prefactor_from_r²SCAN's_lowest_site_THz": {"100 °C": 440.0, "200 °C": 150.0, "300 °C": 79.0, "400 °C": 53.0}, "share_of_the_network's_resistance_in_r²SCAN": {"100 °C": "32%", "400 °C": "8%"}, "sets_the_barrier_in": ["HSE06", "DD-PBE0", "HISS", "HSE06, relaxed"]}, {"step": "the film rearranges about the defect", "top": "a saddle", "sites": ["InZn3"], "H_moves_Å": 0.64, "film's_change": {"furthest_move": "O by 1.23 Å", "move_over_0.5_Å": "1 O", "bonds_made": "1 In–O and 3 Zn–O"}, "hydrogen": [{"nearest_O_Å": 0.971, "next_O_Å": 2.46, "between_those_O_Å": 3.35, "nearest_O's_metals": "Zn at 2.04 Å (4 O), Zn at 2.14 Å (4 O), In at 2.17 Å (6 O)", "Bader_charge_e": 0.57}], "atoms_within_3.5_Å_of_the_moving_H_xyz": "H 0.00 0.00 0.00; O 0.25 0.61 -0.72; Zn -1.48 0.33 -1.77; Zn -1.43 1.42 1.37; O -1.24 -1.94 0.87; O -0.10 0.57 2.50; In 2.32 0.16 -1.22; O -2.55 0.73 -0.12; Zn -0.38 -1.38 2.39; Zn 0.12 -2.83 -0.22; O 1.56 -1.88 -1.47; Zn 1.75 1.17 2.04; Zn 0.50 2.72 -0.97; O -1.64 -1.57 -1.88; O 2.92 -0.03 1.02; O -0.59 3.14 0.53; Zn -2.98 -1.10 0.64; Zn 0.00 -1.99 -2.75", "imaginary_wavenumber_cm⁻¹": 103, "over_the_lowest_site_eV": {"r²SCAN": 0.84, "HSE06": 0.91, "DD-PBE0": 0.9, "HISS": 0.86, "HSE06, relaxed": 0.93}, "prefactor_from_r²SCAN's_lowest_site_THz": {"100 °C": 2.2, "200 °C": 2.3, "300 °C": 2.4, "400 °C": 2.5}, "share_of_the_network's_resistance_in_r²SCAN": {"100 °C": "24%", "400 °C": "26%"}}, {"step": "the proton turns on its O", "top": "a saddle", "sites": ["Zn4"], "H_moves_Å": 1.98, "film's_change": {"furthest_move": "O by 0.79 Å", "move_over_0.5_Å": "1 O", "bonds_broken": "1 Zn–O", "bonds_made": "1 Zn–O"}, "hydrogen": [{"nearest_O_Å": 0.967, "next_O_Å": 2.21, "between_those_O_Å": 3.1, "nearest_O's_metals": "Zn at 1.95 Å (4 O), Zn at 2.03 Å (4 O)", "Bader_charge_e": 0.53}], "atoms_within_3.5_Å_of_the_moving_H_xyz": "H 0.00 0.00 0.00; O 0.12 -0.92 0.28; Zn -0.08 -0.12 2.15; Zn 0.09 -0.12 -2.16; O 0.37 1.65 -1.43; Zn -1.14 1.98 -0.15; Zn 2.02 -1.31 0.09; O -1.50 1.07 1.57; O 1.20 1.27 1.89; O -1.74 -0.45 -2.23; O 3.00 0.40 -0.38; Zn 2.23 2.15 -0.89; O 1.36 -3.08 -0.71; O 1.59 -0.87 -2.98", "imaginary_wavenumber_cm⁻¹": 231, "over_the_lowest_site_eV": {"r²SCAN": 0.91, "HSE06": 0.92, "DD-PBE0": 0.92, "HISS": 0.9, "HSE06, relaxed": 0.94}, "prefactor_from_r²SCAN's_lowest_site_THz": {"100 °C": 23.0, "200 °C": 25.0, "300 °C": 26.0, "400 °C": 27.0}, "share_of_the_network's_resistance_in_r²SCAN": {"100 °C": "20%", "400 °C": "12%"}}, {"step": "the proton moves to another O", "top": "a saddle", "sites": ["Zn4", "Zn4"], "H_moves_Å": 3.07, "film's_change": {"furthest_move": "Zn by 0.93 Å", "move_over_0.5_Å": "2 Zn and 1 O", "bonds_broken": "1 In–O and 2 Zn–O", "bonds_made": "1 In–O and 2 Zn–O"}, "hydrogen": [{"nearest_O_Å": 1.22, "next_O_Å": 1.26, "between_those_O_Å": 2.48, "nearest_O's_metals": "Zn at 1.98 Å (4 O), Zn at 2.01 Å (4 O), Zn at 2.08 Å (4 O)", "Bader_charge_e": 0.6}], "atoms_within_3.5_Å_of_the_moving_H_xyz": "H 0.00 0.00 0.00; O -0.18 -1.02 0.64; O 0.20 1.03 -0.70; Zn -0.35 -1.56 -1.29; Zn -0.02 2.18 0.87; Zn 2.08 0.75 -1.02; Zn -1.43 -0.43 2.05; O 1.38 -0.97 -1.98; O -0.26 1.15 2.52; O -2.25 -1.22 -1.61; Zn 1.62 0.75 2.61; Zn -0.18 -3.07 0.99; Zn 0.14 1.85 -2.66; Zn 2.59 -1.81 0.94; O 3.34 -0.15 0.11", "imaginary_wavenumber_cm⁻¹": 1055, "over_the_lowest_site_eV": {"r²SCAN": 1.0, "HSE06": 1.03, "DD-PBE0": 1.03, "HISS": 1.11, "HSE06, relaxed": 1.04}, "prefactor_from_r²SCAN's_lowest_site_THz": {"100 °C": 1700.0, "200 °C": 560.0, "300 °C": 290.0, "400 °C": 190.0}, "share_of_the_network's_resistance_in_r²SCAN": {"100 °C": "4%", "400 °C": "6%"}, "sets_the_barrier_in": ["r²SCAN"]}], "long-range_barrier_eV": {"r²SCAN": 0.99, "HSE06": 1.0, "DD-PBE0": 1.01, "HISS": 0.98, "HSE06, relaxed": 1.02}, "its_range_across_methods": {"eV": 0.03, "percent_of_their_mean": 3}, "that_barrier_plus_the_lowest_site's_formation_energy_eV": {"r²SCAN": -0.22, "HSE06": -0.02, "DD-PBE0": 0.3, "HISS": 0.33, "HSE06, relaxed": 0.0}, "level_(+1/−1)_between_the_lowest_forms,_with_H⁻_alone_at_−1,_from_the_conduction_edge_eV": {"r²SCAN": 0.96, "HSE06": 0.79, "DD-PBE0": 0.47, "HISS": 0.36, "HSE06, relaxed": 0.78}, "that_level_with_the_lower_of_H⁻_and_a_hydroxyl_beside_two_trapped_electrons_eV": {"r²SCAN": 0.96, "HSE06": 0.76, "DD-PBE0": 0.45, "HISS": 0.36, "HSE06, relaxed": 0.75}, "methods_agree_on_that_one's_sign": true, "diffusivity": {"100 °C": {"log10_of_D_in_cm²/s": {"r²SCAN": -13.7, "HSE06": -14.0, "DD-PBE0": -14.0, "HISS": -13.9, "HSE06, relaxed": -14.2}, "range_in_decades": 0.5, "log10_of_D_at_the_edge": "the same", "proton's_over_deuteron's_in_r²SCAN": 2.7}, "200 °C": {"log10_of_D_in_cm²/s": {"r²SCAN": -11.3, "HSE06": -11.4, "DD-PBE0": -11.4, "HISS": -11.4, "HSE06, relaxed": -11.6}, "range_in_decades": 0.3, "log10_of_D_at_the_edge": "the same", "proton's_over_deuteron's_in_r²SCAN": 1.8}, "300 °C": {"log10_of_D_in_cm²/s": {"r²SCAN": -9.7, "HSE06": -9.8, "DD-PBE0": -9.8, "HISS": -9.8, "HSE06, relaxed": -9.9}, "range_in_decades": 0.2, "log10_of_D_at_the_edge": "the same", "proton's_over_deuteron's_in_r²SCAN": 1.5}, "400 °C": {"log10_of_D_in_cm²/s": {"r²SCAN": -8.5, "HSE06": -8.7, "DD-PBE0": -8.7, "HISS": -8.7, "HSE06, relaxed": -8.7}, "range_in_decades": 0.2, "log10_of_D_at_the_edge": "the same", "proton's_over_deuteron's_in_r²SCAN": 1.4}}, "Arrhenius_fit_of_D": {"activation_energy_eV": {"r²SCAN": 0.86, "HSE06": 0.88, "DD-PBE0": 0.88, "HISS": 0.86, "HSE06, relaxed": 0.91}, "log10_of_D0_in_cm²/s": {"r²SCAN": -2.1, "HSE06": -2.0, "DD-PBE0": -2.1, "HISS": -2.3, "HSE06, relaxed": -1.8}}, "notes": ["The defect was undone at 27 minima of charge +1, and the film gained under 0.05 eV at each."], "run_times": ["rough r²SCAN relaxations of a search, in our DFT code, 31 runs (150 atoms): 35 to 172 s each on 4 vCPUs (AMD EPYC, Intel Xeon).", "rough r²SCAN searches for saddles, from guesses or nudged elastic bands, with their descents, in our DFT code, 120 runs (151 atoms): 667 to 3,506 s each on 4 vCPUs (AMD EPYC, Intel Xeon).", "rough r²SCAN searches for saddles, from guesses or nudged elastic bands, with their descents, in our DFT code, 2 runs (151 atoms): 227 to 764 s each on 8 vCPUs (Intel Xeon).", "rough r²SCAN nudged elastic bands with twice the images, and their saddles and descents, in our DFT code (151 atoms): 320 s on 8 vCPUs (AMD EPYC).", "rough r²SCAN relaxations of a search, in our DFT code, 2 runs (150 atoms): 27 to 49 s each on 8 vCPUs (AMD EPYC).", "r²SCAN relaxation and single point, in our DFT code, 8 runs (151 atoms): 116 to 334 s each on 8 vCPUs (AMD EPYC, Intel Xeon).", "single points in HSE06, DD-PBE0, HISS, with the search for lower states, in our DFT code, 14 runs (151 atoms): 454 to 1,723 s each on 16 vCPUs (AMD EPYC, Intel Xeon).", "HSE06 relaxation and single point, in our DFT code, 7 runs (151 atoms): 262 to 579 s each on 16 vCPUs (AMD EPYC, Intel Xeon).", "the whole cell's rough r²SCAN force constants, by finite differences, in our DFT code, 15 runs (151 atoms): 4,155 to 11,652 s each on 4 vCPUs (AMD EPYC, Intel Xeon).", "r²SCAN saddle search and single point, in our DFT code, 13 runs (151 atoms): 180 to 512 s each on 8 vCPUs (AMD EPYC, Intel Xeon).", "HSE06 saddle search and single point, in our DFT code, 7 runs (151 atoms): 341 to 1,111 s each on 16 vCPUs (AMD EPYC, Intel Xeon).", "single points in HSE06, DD-PBE0, HISS, with the search for lower states, in our DFT code, 7 runs (151 atoms): 36 to 53 s each on one H100.", "HSE06 saddle search and single point, in our DFT code, 6 runs (151 atoms): 21 to 50 s each on one H100.", "the whole cell's rough r²SCAN force constants, by finite differences, in our DFT code, 5 runs (151 atoms): 103 to 112 s each on one H100.", "HSE06 relaxation and single point, in our DFT code (151 atoms): 30 s on one H100.", "the molecule H₂ in each method, in our DFT code (2 atoms): 64 s on one H200."]}